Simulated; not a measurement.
{"series": "A film of tetragonal (P4mm) PbZr₀.₅Ti₀.₅O₃ (001), 17 cation planes thick, at the polar bulk's lattice, between Rh(001) electrodes", "what_changes": "the film's endings", "about": "These values are gathered from the members' own records, and the series may have further members that aren't given here. A pair of members is compared in the methods that have both. The methods disagree on it if two put it in opposite orders, each by more than any stated margin, and it's otherwise too close to tell if one is within that margin. Signs are counted likewise. A percentage is null where the mean size is within the margin. Agreement between methods doesn't show that they're right.", "quantities": [{"quantity": "the electron barrier at the top electrode, with the polarisation pointing towards it, with HSE06's band edges, in eV", "methods_and_checks": ["Each is a shorted, periodic stack at 0 K, relaxed in r²SCAN+rVV10 in VASP from one domain, with interfaces that the learned potential PET-MAD proposed. The other methods are single points on that structure. The electrodes are strained onto the film, by amounts and in cells that can differ between members. An alloy is one ordered arrangement. A stack with an electrode of pure Fe, Co or Ni has collinear spin, and any other has no spin, even if it's magnetic. A barrier is the distance from the Fermi level to the film's band edge, extrapolated to its outermost cations along the straight line of the electrostatic potential at its middle's atoms, whose slope is the field. In a polar (001) fluorite that line is fitted with a tail from each face, which falls to 31% a plane, so its field is the one that the middle would have without the faces' distortions. The values with HSE06's edges are r²SCAN+rVV10's, moved by HSE06's shift of the edge in the film's bulk, so for one bulk their changes are r²SCAN+rVV10's own. These ideal interfaces miss our marks against measured ones, which are rough, oxidised and full of defects. Our 52 barriers with HSE06's edges are a mean of 0.6 eV (28%) off, counting three that we couldn't calculate as wholly wrong, and their changes between electrodes 0.47 eV (94%), with 71% of signs right. In GaN the Fermi level always came out too near the valence band, by up to 1.2 eV. In our own tests, HSE06 in the whole stack differed from its edges alone by a mean of 0.15 eV, and by up to 0.7 (25%). An electrode twice as thick moved two stacks' barriers by up to 0.07 eV (3%), and Quantum ESPRESSO matched VASP's PBEsol barriers to a mean of 0.01 eV (under 1%). Faces of nearly the same energy can have very different barriers, and the search can miss a lower one. Between HfO₂, Hf₀.₅Zr₀.₅O₂ and ZrO₂ on one electrode, beyond the usual shift between those films, 30% of the barriers differed by over 0.25 eV (14% of their mean), and the worst by 2.5 eV, which can reverse the change on switching. So such a difference may come from the face that was found, and not from the film or electrode."], "members": [{"member": "ending in (Zr,Ti)O₂", "note": "It has no rotation axis, so its faces can slide as they relax. It has doubts on a band edge that may pin a lower method.", "HSE06's edges on r²SCAN+rVV10's line-up": 0.8}, {"member": "ending in PbO", "note": "It has no rotation axis, so its faces can slide as they relax. ", "HSE06's edges on r²SCAN+rVV10's line-up": 1.58}]}, {"quantity": "the electron barrier at the top electrode, with the polarisation pointing towards it, in eV", "methods_and_checks": ["Each is a shorted, periodic stack at 0 K, relaxed in r²SCAN+rVV10 in VASP from one domain, with interfaces that the learned potential PET-MAD proposed. The other methods are single points on that structure. The electrodes are strained onto the film, by amounts and in cells that can differ between members. An alloy is one ordered arrangement. A stack with an electrode of pure Fe, Co or Ni has collinear spin, and any other has no spin, even if it's magnetic. A barrier is the distance from the Fermi level to the film's band edge, extrapolated to its outermost cations along the straight line of the electrostatic potential at its middle's atoms, whose slope is the field. In a polar (001) fluorite that line is fitted with a tail from each face, which falls to 31% a plane, so its field is the one that the middle would have without the faces' distortions. These ideal interfaces miss our marks against measured ones, which are rough, oxidised and full of defects. Our 52 barriers with HSE06's edges are a mean of 0.6 eV (28%) off, counting three that we couldn't calculate as wholly wrong, and their changes between electrodes 0.47 eV (94%), with 71% of signs right. In GaN the Fermi level always came out too near the valence band, by up to 1.2 eV. In our own tests, HSE06 in the whole stack differed from its edges alone by a mean of 0.15 eV, and by up to 0.7 (25%). An electrode twice as thick moved two stacks' barriers by up to 0.07 eV (3%), and Quantum ESPRESSO matched VASP's PBEsol barriers to a mean of 0.01 eV (under 1%). Faces of nearly the same energy can have very different barriers, and the search can miss a lower one. Between HfO₂, Hf₀.₅Zr₀.₅O₂ and ZrO₂ on one electrode, beyond the usual shift between those films, 30% of the barriers differed by over 0.25 eV (14% of their mean), and the worst by 2.5 eV, which can reverse the change on switching. So such a difference may come from the face that was found, and not from the film or electrode."], "members": [{"member": "ending in (Zr,Ti)O₂", "note": "It has no rotation axis, so its faces can slide as they relax. It has doubts on a band edge that may pin a lower method.", "r²SCAN+rVV10": 0.49, "PBEsol": 0.33, "LDA": 0.29, "RPBE": 0.35, "TASK": 0.63}, {"member": "ending in PbO", "note": "It has no rotation axis, so its faces can slide as they relax. ", "r²SCAN+rVV10": 1.27, "PBEsol": 1.05, "LDA": 0.99, "RPBE": 1.07, "TASK": 1.46}], "agreement": {"margin": 0.05, "all methods": {"on_each_member's_sign": {"agree": 2, "disagree": 0}, "on_each_pair's_order": {"agree": 1, "disagree": 0}}, "PBEsol against r²SCAN+rVV10": {"on_each_member's_sign": {"agree": 2, "disagree": 0}, "on_each_pair's_order": {"agree": 1, "disagree": 0}, "mean_difference": -0.19, "mean_absolute_difference_as_percent_of_the_mean_size": 21.6, "mean_absolute_difference_in_changes_between_members_as_percent_of_their_mean_size": 7.7}, "LDA against r²SCAN+rVV10": {"on_each_member's_sign": {"agree": 2, "disagree": 0}, "on_each_pair's_order": {"agree": 1, "disagree": 0}, "mean_difference": -0.24, "mean_absolute_difference_as_percent_of_the_mean_size": 27.3, "mean_absolute_difference_in_changes_between_members_as_percent_of_their_mean_size": 10.3}, "RPBE against r²SCAN+rVV10": {"on_each_member's_sign": {"agree": 2, "disagree": 0}, "on_each_pair's_order": {"agree": 1, "disagree": 0}, "mean_difference": -0.17, "mean_absolute_difference_as_percent_of_the_mean_size": 19.3, "mean_absolute_difference_in_changes_between_members_as_percent_of_their_mean_size": 7.7}, "TASK against r²SCAN+rVV10": {"on_each_member's_sign": {"agree": 2, "disagree": 0}, "on_each_pair's_order": {"agree": 1, "disagree": 0}, "mean_difference": 0.165, "mean_absolute_difference_as_percent_of_the_mean_size": 18.7, "mean_absolute_difference_in_changes_between_members_as_percent_of_their_mean_size": 6.4}}}, {"quantity": "the electron barrier at the top electrode, with the polarisation pointing away from it, with HSE06's band edges, in eV", "methods_and_checks": ["Each is a shorted, periodic stack at 0 K, relaxed in r²SCAN+rVV10 in VASP from one domain, with interfaces that the learned potential PET-MAD proposed. The other methods are single points on that structure. The electrodes are strained onto the film, by amounts and in cells that can differ between members. An alloy is one ordered arrangement. A stack with an electrode of pure Fe, Co or Ni has collinear spin, and any other has no spin, even if it's magnetic. A barrier is the distance from the Fermi level to the film's band edge, extrapolated to its outermost cations along the straight line of the electrostatic potential at its middle's atoms, whose slope is the field. In a polar (001) fluorite that line is fitted with a tail from each face, which falls to 31% a plane, so its field is the one that the middle would have without the faces' distortions. The values with HSE06's edges are r²SCAN+rVV10's, moved by HSE06's shift of the edge in the film's bulk, so for one bulk their changes are r²SCAN+rVV10's own. These ideal interfaces miss our marks against measured ones, which are rough, oxidised and full of defects. Our 52 barriers with HSE06's edges are a mean of 0.6 eV (28%) off, counting three that we couldn't calculate as wholly wrong, and their changes between electrodes 0.47 eV (94%), with 71% of signs right. In GaN the Fermi level always came out too near the valence band, by up to 1.2 eV. In our own tests, HSE06 in the whole stack differed from its edges alone by a mean of 0.15 eV, and by up to 0.7 (25%). An electrode twice as thick moved two stacks' barriers by up to 0.07 eV (3%), and Quantum ESPRESSO matched VASP's PBEsol barriers to a mean of 0.01 eV (under 1%). Faces of nearly the same energy can have very different barriers, and the search can miss a lower one. Between HfO₂, Hf₀.₅Zr₀.₅O₂ and ZrO₂ on one electrode, beyond the usual shift between those films, 30% of the barriers differed by over 0.25 eV (14% of their mean), and the worst by 2.5 eV, which can reverse the change on switching. So such a difference may come from the face that was found, and not from the film or electrode."], "members": [{"member": "ending in (Zr,Ti)O₂", "note": "It has no rotation axis, so its faces can slide as they relax. It has doubts on a band edge that may pin a lower method.", "HSE06's edges on r²SCAN+rVV10's line-up": 1.78}, {"member": "ending in PbO", "note": "It has no rotation axis, so its faces can slide as they relax. ", "HSE06's edges on r²SCAN+rVV10's line-up": 1.5}]}, {"quantity": "the electron barrier at the top electrode, with the polarisation pointing away from it, in eV", "methods_and_checks": ["Each is a shorted, periodic stack at 0 K, relaxed in r²SCAN+rVV10 in VASP from one domain, with interfaces that the learned potential PET-MAD proposed. The other methods are single points on that structure. The electrodes are strained onto the film, by amounts and in cells that can differ between members. An alloy is one ordered arrangement. A stack with an electrode of pure Fe, Co or Ni has collinear spin, and any other has no spin, even if it's magnetic. A barrier is the distance from the Fermi level to the film's band edge, extrapolated to its outermost cations along the straight line of the electrostatic potential at its middle's atoms, whose slope is the field. In a polar (001) fluorite that line is fitted with a tail from each face, which falls to 31% a plane, so its field is the one that the middle would have without the faces' distortions. These ideal interfaces miss our marks against measured ones, which are rough, oxidised and full of defects. Our 52 barriers with HSE06's edges are a mean of 0.6 eV (28%) off, counting three that we couldn't calculate as wholly wrong, and their changes between electrodes 0.47 eV (94%), with 71% of signs right. In GaN the Fermi level always came out too near the valence band, by up to 1.2 eV. In our own tests, HSE06 in the whole stack differed from its edges alone by a mean of 0.15 eV, and by up to 0.7 (25%). An electrode twice as thick moved two stacks' barriers by up to 0.07 eV (3%), and Quantum ESPRESSO matched VASP's PBEsol barriers to a mean of 0.01 eV (under 1%). Faces of nearly the same energy can have very different barriers, and the search can miss a lower one. Between HfO₂, Hf₀.₅Zr₀.₅O₂ and ZrO₂ on one electrode, beyond the usual shift between those films, 30% of the barriers differed by over 0.25 eV (14% of their mean), and the worst by 2.5 eV, which can reverse the change on switching. So such a difference may come from the face that was found, and not from the film or electrode."], "members": [{"member": "ending in (Zr,Ti)O₂", "note": "It has no rotation axis, so its faces can slide as they relax. It has doubts on a band edge that may pin a lower method.", "r²SCAN+rVV10": 1.47, "PBEsol": 1.2, "LDA": 1.16, "RPBE": 1.26, "TASK": 1.74}, {"member": "ending in PbO", "note": "It has no rotation axis, so its faces can slide as they relax. ", "r²SCAN+rVV10": 1.19, "PBEsol": 1.02, "LDA": 0.97, "RPBE": 1.05, "TASK": 1.4}], "agreement": {"margin": 0.05, "all methods": {"on_each_member's_sign": {"agree": 2, "disagree": 0}, "on_each_pair's_order": {"agree": 1, "disagree": 0}}, "PBEsol against r²SCAN+rVV10": {"on_each_member's_sign": {"agree": 2, "disagree": 0}, "on_each_pair's_order": {"agree": 1, "disagree": 0}, "mean_difference": -0.22, "mean_absolute_difference_as_percent_of_the_mean_size": 16.5, "mean_absolute_difference_in_changes_between_members_as_percent_of_their_mean_size": 35.7}, "LDA against r²SCAN+rVV10": {"on_each_member's_sign": {"agree": 2, "disagree": 0}, "on_each_pair's_order": {"agree": 1, "disagree": 0}, "mean_difference": -0.265, "mean_absolute_difference_as_percent_of_the_mean_size": 19.9, "mean_absolute_difference_in_changes_between_members_as_percent_of_their_mean_size": 32.1}, "RPBE against r²SCAN+rVV10": {"on_each_member's_sign": {"agree": 2, "disagree": 0}, "on_each_pair's_order": {"agree": 1, "disagree": 0}, "mean_difference": -0.175, "mean_absolute_difference_as_percent_of_the_mean_size": 13.2, "mean_absolute_difference_in_changes_between_members_as_percent_of_their_mean_size": 25.0}, "TASK against r²SCAN+rVV10": {"on_each_member's_sign": {"agree": 2, "disagree": 0}, "on_each_pair's_order": {"agree": 1, "disagree": 0}, "mean_difference": 0.24, "mean_absolute_difference_as_percent_of_the_mean_size": 18.0, "mean_absolute_difference_in_changes_between_members_as_percent_of_their_mean_size": 21.4}}}, {"quantity": "the upward polarisation in the film's middle, as a share of the bulk's at the same strain, after relaxing from the upward state", "methods_and_checks": ["Each is a shorted, periodic stack at 0 K, relaxed in r²SCAN+rVV10 in VASP from one domain, with interfaces that the learned potential PET-MAD proposed. The other methods are single points on that structure. The electrodes are strained onto the film, by amounts and in cells that can differ between members. An alloy is one ordered arrangement. A stack with an electrode of pure Fe, Co or Ni has collinear spin, and any other has no spin, even if it's magnetic. The barriers' changes on switching also miss our mark. Eight are a mean of 0.7 eV (130%) from measured ones, which is worse than guessing no change. SrRuO₃'s screening length on BaTiO₃ is 2.1 and 3.4 times two measured ones. An electrode twice as thick moved two stacks' changes by 0.05 eV (14 and 10%). Faces of nearly the same energy can have very different barriers, and the search can miss a lower one. Between HfO₂, Hf₀.₅Zr₀.₅O₂ and ZrO₂ on one electrode, beyond the usual shift between those films, 30% of the barriers differed by over 0.25 eV (14% of their mean), and the worst by 2.5 eV, which can reverse the change on switching. So such a difference may come from the face that was found, and not from the film or electrode."], "members": [{"member": "ending in (Zr,Ti)O₂", "note": "It has no rotation axis, so its faces can slide as they relax. It has doubts on a band edge that may pin a lower method.", "r²SCAN+rVV10": 0.92}, {"member": "ending in PbO", "note": "It has no rotation axis, so its faces can slide as they relax. ", "r²SCAN+rVV10": 1.01}]}, {"quantity": "the top electrode's electron barrier with the polarisation pointing away from it, less that with it pointing towards it, in eV", "methods_and_checks": ["Each is a shorted, periodic stack at 0 K, relaxed in r²SCAN+rVV10 in VASP from one domain, with interfaces that the learned potential PET-MAD proposed. The other methods are single points on that structure. The electrodes are strained onto the film, by amounts and in cells that can differ between members. An alloy is one ordered arrangement. A stack with an electrode of pure Fe, Co or Ni has collinear spin, and any other has no spin, even if it's magnetic. A barrier is the distance from the Fermi level to the film's band edge, extrapolated to its outermost cations along the straight line of the electrostatic potential at its middle's atoms, whose slope is the field. In a polar (001) fluorite that line is fitted with a tail from each face, which falls to 31% a plane, so its field is the one that the middle would have without the faces' distortions. A cubic electrode on a perovskite starts from one registry in both polarities, and otherwise each polarity has its own lowest interfaces. A change in their bonding can outweigh the imperfect screening, and reverse the sign. The barriers' changes on switching also miss our mark. Eight are a mean of 0.7 eV (130%) from measured ones, which is worse than guessing no change. SrRuO₃'s screening length on BaTiO₃ is 2.1 and 3.4 times two measured ones. An electrode twice as thick moved two stacks' changes by 0.05 eV (14 and 10%). Faces of nearly the same energy can have very different barriers, and the search can miss a lower one. Between HfO₂, Hf₀.₅Zr₀.₅O₂ and ZrO₂ on one electrode, beyond the usual shift between those films, 30% of the barriers differed by over 0.25 eV (14% of their mean), and the worst by 2.5 eV, which can reverse the change on switching. So such a difference may come from the face that was found, and not from the film or electrode."], "members": [{"member": "ending in (Zr,Ti)O₂", "note": "It has no rotation axis, so its faces can slide as they relax. It has doubts on a band edge that may pin a lower method.", "r²SCAN+rVV10": 0.98, "PBEsol": 0.87, "LDA": 0.87, "RPBE": 0.9, "TASK": 1.11}, {"member": "ending in PbO", "note": "It has no rotation axis, so its faces can slide as they relax. ", "r²SCAN+rVV10": -0.08, "PBEsol": -0.03, "LDA": -0.02, "RPBE": -0.01, "TASK": -0.06}], "agreement": {"margin": 0.05, "all methods": {"on_each_member's_sign": {"agree": 1, "disagree": 0, "too_close_to_tell": 1}, "on_each_pair's_order": {"agree": 1, "disagree": 0}}, "PBEsol against r²SCAN+rVV10": {"on_each_member's_sign": {"agree": 1, "disagree": 0, "too_close_to_tell": 1}, "on_each_pair's_order": {"agree": 1, "disagree": 0}, "mean_difference": -0.03, "mean_absolute_difference_as_percent_of_the_mean_size": 15.1, "mean_absolute_difference_in_changes_between_members_as_percent_of_their_mean_size": 15.1}, "LDA against r²SCAN+rVV10": {"on_each_member's_sign": {"agree": 1, "disagree": 0, "too_close_to_tell": 1}, "on_each_pair's_order": {"agree": 1, "disagree": 0}, "mean_difference": -0.025, "mean_absolute_difference_as_percent_of_the_mean_size": 16.0, "mean_absolute_difference_in_changes_between_members_as_percent_of_their_mean_size": 16.0}, "RPBE against r²SCAN+rVV10": {"on_each_member's_sign": {"agree": 1, "disagree": 0, "too_close_to_tell": 1}, "on_each_pair's_order": {"agree": 1, "disagree": 0}, "mean_difference": -0.005, "mean_absolute_difference_as_percent_of_the_mean_size": 14.2, "mean_absolute_difference_in_changes_between_members_as_percent_of_their_mean_size": 14.2}, "TASK against r²SCAN+rVV10": {"on_each_member's_sign": {"agree": 2, "disagree": 0}, "on_each_pair's_order": {"agree": 1, "disagree": 0}, "mean_difference": 0.075, "mean_absolute_difference_as_percent_of_the_mean_size": 14.2, "mean_absolute_difference_in_changes_between_members_as_percent_of_their_mean_size": 10.4}}}, {"quantity": "the top electrode's effective screening length, in Å", "methods_and_checks": ["Each is a shorted, periodic stack at 0 K, relaxed in r²SCAN+rVV10 in VASP from one domain, with interfaces that the learned potential PET-MAD proposed. The other methods are single points on that structure. The electrodes are strained onto the film, by amounts and in cells that can differ between members. An alloy is one ordered arrangement. A stack with an electrode of pure Fe, Co or Ni has collinear spin, and any other has no spin, even if it's magnetic. A barrier is the distance from the Fermi level to the film's band edge, extrapolated to its outermost cations along the straight line of the electrostatic potential at its middle's atoms, whose slope is the field. In a polar (001) fluorite that line is fitted with a tail from each face, which falls to 31% a plane, so its field is the one that the middle would have without the faces' distortions. The effective screening length is ε₀ times the barrier's change on switching, over the displacement field's. A cubic electrode on a perovskite starts from one registry in both polarities, and otherwise each polarity has its own lowest interfaces. A change in their bonding can outweigh the imperfect screening, and reverse the sign. The barriers' changes on switching also miss our mark. Eight are a mean of 0.7 eV (130%) from measured ones, which is worse than guessing no change. SrRuO₃'s screening length on BaTiO₃ is 2.1 and 3.4 times two measured ones. An electrode twice as thick moved two stacks' changes by 0.05 eV (14 and 10%). Faces of nearly the same energy can have very different barriers, and the search can miss a lower one. Between HfO₂, Hf₀.₅Zr₀.₅O₂ and ZrO₂ on one electrode, beyond the usual shift between those films, 30% of the barriers differed by over 0.25 eV (14% of their mean), and the worst by 2.5 eV, which can reverse the change on switching. So such a difference may come from the face that was found, and not from the film or electrode."], "members": [{"member": "ending in (Zr,Ti)O₂", "note": "It has no rotation axis, so its faces can slide as they relax. It has doubts on a band edge that may pin a lower method.", "r²SCAN+rVV10": 0.057}, {"member": "ending in PbO", "note": "It has no rotation axis, so its faces can slide as they relax. ", "r²SCAN+rVV10": -0.004}]}, {"quantity": "the field along the polarisation, in MV/cm", "methods_and_checks": ["Each is a shorted, periodic stack at 0 K, relaxed in r²SCAN+rVV10 in VASP from one domain, with interfaces that the learned potential PET-MAD proposed. The other methods are single points on that structure. The electrodes are strained onto the film, by amounts and in cells that can differ between members. An alloy is one ordered arrangement. A stack with an electrode of pure Fe, Co or Ni has collinear spin, and any other has no spin, even if it's magnetic. A barrier is the distance from the Fermi level to the film's band edge, extrapolated to its outermost cations along the straight line of the electrostatic potential at its middle's atoms, whose slope is the field. In a polar (001) fluorite that line is fitted with a tail from each face, which falls to 31% a plane, so its field is the one that the middle would have without the faces' distortions. A cubic electrode on a perovskite starts from one registry in both polarities, and otherwise each polarity has its own lowest interfaces. A change in their bonding can outweigh the imperfect screening, and reverse the sign. The barriers' changes on switching also miss our mark. Eight are a mean of 0.7 eV (130%) from measured ones, which is worse than guessing no change. SrRuO₃'s screening length on BaTiO₃ is 2.1 and 3.4 times two measured ones. An electrode twice as thick moved two stacks' changes by 0.05 eV (14 and 10%). Faces of nearly the same energy can have very different barriers, and the search can miss a lower one. Between HfO₂, Hf₀.₅Zr₀.₅O₂ and ZrO₂ on one electrode, beyond the usual shift between those films, 30% of the barriers differed by over 0.25 eV (14% of their mean), and the worst by 2.5 eV, which can reverse the change on switching. So such a difference may come from the face that was found, and not from the film or electrode."], "members": [{"member": "ending in (Zr,Ti)O₂", "note": "It has no rotation axis, so its faces can slide as they relax. It has doubts on a band edge that may pin a lower method.", "r²SCAN+rVV10": -2.89, "PBEsol": -2.57, "LDA": -2.58, "RPBE": -2.67, "TASK": -3.29}, {"member": "ending in PbO", "note": "It has no rotation axis, so its faces can slide as they relax. ", "r²SCAN+rVV10": 0.23, "PBEsol": 0.08, "LDA": 0.05, "RPBE": 0.04, "TASK": 0.17}], "agreement": {"margin": 0.3, "all methods": {"on_each_member's_sign": {"agree": 1, "disagree": 0, "too_close_to_tell": 1}, "on_each_pair's_order": {"agree": 1, "disagree": 0}}, "PBEsol against r²SCAN+rVV10": {"on_each_member's_sign": {"agree": 1, "disagree": 0, "too_close_to_tell": 1}, "on_each_pair's_order": {"agree": 1, "disagree": 0}, "mean_difference": 0.085, "mean_absolute_difference_as_percent_of_the_mean_size": 15.1, "mean_absolute_difference_in_changes_between_members_as_percent_of_their_mean_size": 15.1}, "LDA against r²SCAN+rVV10": {"on_each_member's_sign": {"agree": 1, "disagree": 0, "too_close_to_tell": 1}, "on_each_pair's_order": {"agree": 1, "disagree": 0}, "mean_difference": 0.065, "mean_absolute_difference_as_percent_of_the_mean_size": 15.7, "mean_absolute_difference_in_changes_between_members_as_percent_of_their_mean_size": 15.7}, "RPBE against r²SCAN+rVV10": {"on_each_member's_sign": {"agree": 1, "disagree": 0, "too_close_to_tell": 1}, "on_each_pair's_order": {"agree": 1, "disagree": 0}, "mean_difference": 0.015, "mean_absolute_difference_as_percent_of_the_mean_size": 13.1, "mean_absolute_difference_in_changes_between_members_as_percent_of_their_mean_size": 13.1}, "TASK against r²SCAN+rVV10": {"on_each_member's_sign": {"agree": 1, "disagree": 0, "too_close_to_tell": 1}, "on_each_pair's_order": {"agree": 1, "disagree": 0}, "mean_difference": -0.23, "mean_absolute_difference_as_percent_of_the_mean_size": 14.7, "mean_absolute_difference_in_changes_between_members_as_percent_of_their_mean_size": 10.9}}}]}